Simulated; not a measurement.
{"formula": "GeSb2Te4", "space_group": "R3m", "property": "point defect", "of": {"defect": "Ge vacancy"}, "method": {"name": "HSE06 supercell at one k-point, with the atoms held where r²SCAN+rVV10 left them after a search in PBEsol, and corrected for its size", "program": "VASP 6.6.1, with our DFT code for the band gap and the permittivities, and pydefect 0.10.1 for the correction", "known_error": "This sort of defect wasn't checked systematically, but donors' levels deeper than 0.1 eV were 0.3 eV from measured ones on average, and anion vacancies' 0.5 eV."}, "notes": ["At a charge of 0 or above, the vacancy's holes can bond the anions around it in many ways. So further starting structures brought those anions together, or moved one towards the empty site. The most promising new structures, if any, were also relaxed in r²SCAN+rVV10, and count where it finds them clearly lower. A still lower one isn't ruled out.", "A shallow level's depth isn't the hybrid's own, since the model takes its mass and permittivity from the study in r²SCAN.", "The remaining notes are on the crystal's structure and ground state.", "Without spin–orbit coupling, a narrow gap in r²SCAN+rVV10 of a compound of Sb, Te, Hg or Tl can be too wide as well as too narrow.", "With spin–orbit coupling a gap in r²SCAN+rVV10 is usually too narrow, so it needn't be nearer the real one than the gap without."], "caution": "Some of these results are doubtful; see the notes after them.", "structure": {"cell": {"a": 4.223, "c": 42.779}, "sites": [["Ge", "3a", 0, 0, 0], ["Sb", "3a", 0, 0, 0.2422], ["Sb", "3a", 0, 0, 0.4816], ["Te", "3a", 0, 0, 0.1081], ["Te", "3a", 0, 0, 0.3663], ["Te", "3a", 0, 0, 0.6164], ["Te", "3a", 0, 0, 0.8624]], "relaxed_in": "r²SCAN+rVV10", "starting_structure": "a calculated one from the Materials Project"}, "values": {"host_band_gap_eV": 0.4, "stable_charges": [0, -1, -2], "further_charges_may_be_stable": true, "transition_levels": [{"charges": "0/-1", "above_valence_band_eV": 0.0, "below_conduction_band_eV": 0.4, "kind": "shallow acceptor"}, {"charges": "-1/-2", "above_valence_band_eV": 0.0, "below_conduction_band_eV": 0.4, "kind": "shallow acceptor"}]}, "ground_state": {"method": "r²SCAN+rVV10", "program": "our DFT code", "energy_above_hull_meV_per_atom": 17, "magnetic_order": "none"}, "notes_on_the_results": {"notes": ["Charges from +2 to −2 were calculated, in a supercell of 49 atoms whose images lie 11.2 Å apart. There, at one mean-value k-point, away from Γ, VASP relaxed 32 defect structures with PBEsol, and then, with r²SCAN+rVV10, the best at each charge that the defect held. A relaxation stops, often at its first step in the second functional, once it is predicted to gain under 4 meV more in the first or 8 meV in the second, and that gain is counted. One that runs out of steps may have up to 50 meV left. The size correction (after Kumagai and Oba) uses a static permittivity of 23 to 141 by axis, from our DFT code's perturbation theory with r²SCAN. That functional gives this crystal a direct gap of only 0.33 eV, so the permittivity is a rough one, from a coarse k-mesh that avoids the points of high symmetry.", "VASP then ran HSE06 on two of the defect's structures and on the perfect cell, with the atoms held. Those are the states that were stable in r²SCAN or might become so, and the hybrid hasn't tested any other charge. The valence-band top is the perfect cell's highest level, moved by r²SCAN's step from its k-point to the true top, and the gap of 0.4 eV is HSE06's by our DFT code. Spin–orbit coupling is left out, and may narrow that gap by up to a few tenths of an eV.", "As the Fermi level rises through the gap, the defect's charge goes from 0 to −1, then −2. (0/−1) is shallow: no deeper state of its hole was found, and a hydrogen-like model with a calculated band mass of 0.25 free-electron masses binds it by under 0.01 eV. (−1/−2) is shallow: no deeper state of its hole was found, and a hydrogen-like model with a calculated band mass of 0.25 free-electron masses binds it by under 0.01 eV. No positive state was found to be stable in the gap.", "Counting from the valence-band top, the study from r²SCAN+rVV10's energies, in the same gap, has (0/−1) shallow, under 0.01 eV from the valence-band top by a hydrogen-like model; (−1/−2) shallow, under 0.01 eV from the valence-band top by a hydrogen-like model.", "At a charge of −2, its 6 nearest Te (at first 2.82 to 3.25 Å away) move by up to 0.3 Å outwards and 0.1 Å inwards.", "The study in r²SCAN has these doubts, which the hybrid hasn't tested. With the Fermi level at the valence-band top, Sb on Ge's site and a distant vacancy of Sb together cost 1.1 eV less, so there this vacancy may turn into such a pair.", "The remaining notes are on the crystal's structure and ground state.", "The crystal's relaxation moved far from the starting structure.", "Another structure of this formula, one from Alexandria in space group R-3m, lies 9 meV per atom below the crystal."]}, "run_times": {"this_property": ["Our DFT code, r²SCAN single point, 2 runs (7 atoms): 5 s (49 k-points) and 11 s (196 k-points) on 4 vCPUs (AMD EPYC).", "Our DFT code, r²SCAN single point with band energies, 7 runs (7 atoms): from 9 s (100 k-points, bands at 4 k-points) to 18 s (121 k-points, bands at 88 k-points) on 4 vCPUs (AMD EPYC), summing to 84 s.", "Our DFT code, HSE06 single point with band energies, 2 runs (7 atoms, 100 k-points): 30 min (bands at 3 k-points) and 34 min (bands at 5 k-points) on 16 vCPUs (AMD EPYC).", "Our DFT code, r²SCAN DFPT permittivity and Born charges with their ground state (7 atoms, 49 k-points): 7.0 min on 4 vCPUs (AMD EPYC).", "Our DFT code, r²SCAN DFPT Γ-point phonons with their ground state (7 atoms, 49 k-points): 7.3 min on 16 vCPUs (AMD EPYC).", "pydefect, finite-size charge corrections, 26 runs: 2 to 3 s each on 4 vCPUs, summing to 66 s.", "Its runs, timed or not, include those on the perfect crystal, and the semilocal search for the defect's structures."]}}